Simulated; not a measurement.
{"formula": "RhF4", "space_group": "Fdd2", "property": "orbital make-up of the electronic states", "method": {"name": "r²SCAN, with Löwdin's projections of the states", "program": "our DFT code", "known_error": "In our tests on 61 crystals, our DFT code and VASP agreed within 0.05 eV on a centre and 1 point on a share nine times in ten, but another choice of orbitals often changes a share by 10 to 60% of itself, and typically moves a centre by 0.1 eV, or by 0.3 for an early metal's d and 0.7 for a metal's p."}, "notes": ["Our DFT code projects the states on free atoms' orbitals, made orthogonal by Löwdin's method, and our own script averages over energy, so counts and shares are approximate.", "A shell's centre is the mean energy of the middle 80% of its filled states, over all its element's atoms, and its marks are the means around their 10% and 90% points. Its count includes its share of the bonds, so a formally empty shell has one too.", "What a shell has below the lowest energy that is counted, as in the 2s bands of N, O and F, is left out, so its count can be short.", "Energies are from the valence-band top, and states are counted down to −12 eV. A shell may have gaps between its marks, so its centre is a mean and needn't be a level. Weight in a distant band can pull a mark far out, and the centre too.", "The shares of the highest filled and the lowest empty state are means over any states that are degenerate with them. Those within 0.3 eV can differ, since a flatter band nearby can outweigh that state.", "The rest of the states lies in shells that aren't named, such as most elements' outer s, or in no orbital, as between the atoms. Most metals' empty p shells aren't projected on, so their neighbours' counts and shares take in part of that weight.", "The remaining notes are on the crystal's structure and ground state.", "r²SCAN can choose the wrong magnetic order, or give one to a crystal that really has none."], "caution": "The crystal's structure or ground state is in some doubt; see the notes after the results.", "structure": {"cell": {"a": 9.084, "b": 9.532, "c": 5.805}, "sites": [["Rh", "8a", 0, 0, 0], ["F", "16b", 0.1205, 0.0836, 0.2537], ["F", "16b", 0.1204, 0.0841, 0.789]], "relaxed_in": "r²SCAN", "starting_structure": "a calculated one from the Open Quantum Materials Database"}, "values": {"filled_shells": {"Rh 4d": {"electrons_per_atom": 6.7, "centre_eV": -3.41, "lower_mark_eV": -6.9, "upper_mark_eV": -0.3}, "F 2p": {"electrons_per_atom": 5.4, "centre_eV": -4.06, "lower_mark_eV": -6.5, "upper_mark_eV": -1.7}}, "shares_within_0.3_eV_of_the_valence_band_top_percent": {"Rh 4d": 59, "F 2p": 40, "the rest": 1}, "shares_within_0.3_eV_of_the_conduction_band_bottom_percent": {"Rh 4d": 63, "F 2p": 35, "the rest": 2}, "shares_of_the_highest_filled_state_percent": {"Rh 4d": 56, "F 2p": 43, "the rest": 1}, "shares_of_the_lowest_empty_state_percent": {"Rh 4d": 67, "F 2p": 31, "the rest": 2}, "other_spins_edge_below_the_valence_band_top_eV": 0.32, "other_spins_edge_above_the_conduction_band_bottom_eV": 1.45, "top_and_bottom_have_opposite_spins": false}, "ground_state": {"method": "r²SCAN", "program": "our DFT code", "energy_above_hull_meV_per_atom": 0, "magnetic_order": "ferromagnetic"}, "notes_on_the_results": {"notes": ["The remaining notes are on the crystal's structure and ground state.", "Without a U, the gap in r²SCAN of a compound with moments on an open d shell can be several times too narrow.", "The ground state leaves out spin–orbit coupling, which is strong on Rh, and can change or remove the moments, and with them the order and any gap."]}, "run_times": {"this_property": ["Our DFT code, r²SCAN single point with density of states (10 atoms, 7×7×7 k-mesh, 13×13×13 k-mesh for the density of states, spin-polarised): 36 s on 16 vCPUs (AMD EPYC)."]}}